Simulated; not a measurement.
{"formula": "AgCuHgGeS4", "space_group": "I-4", "property": "Seebeck coefficient against doping and temperature", "of": {"carriers": "holes"}, "method": {"name": "Boltzmann equation at a constant relaxation time, on HSE06's bands with spin–orbit coupling, as our own script fitted them to its levels and r²SCAN's", "program": "The DFT code and BoltzTraP2 26.3.1", "known_error": "In our tests on 16 doped crystals with gaps under 1 eV in r²SCAN, it missed 66 measured coefficients by 20 μV/K in the median, and nine in ten by under 70."}, "notes": ["BoltzTraP2 interpolated the bands from 275 k-points that symmetry leaves distinct, and misses further points near the edges by about 2 meV.", "Each mass is that of one parabolic band with as many holes and the same conductivity or Seebeck coefficient.", "The values without an axis are for grains of all orientations side by side.", "While one sign of carrier conducts, the coefficient depends on how the relaxation time changes with energy, and not on its length. The second set of values has scattering in proportion to the density of states, which in doped crystals missed measurements by more, nearly always falling short, and sometimes had the wrong sign.", "Doping only moves the Fermi level in the static crystal's bands, which is crude at 10²¹ per cm³. Phonon drag and polarons are left out, and whether the crystal can be so doped or so heated isn't calculated.", "The remaining notes are on the crystal's structure and ground state.", "r²SCAN puts Cu's and Ag's filled d levels too high, so such a compound's gap is typically 0.6 to 1.1 eV too narrow, and can close."], "caution": "Some of these results are doubtful; see the notes after them.", "values": {"net_doping_per_cm3": [1e+18, 1e+19, 1e+20, 1e+21], "seebeck_coefficient_microvolt_per_K": {"300 K": [582, 386, 207, 70], "600 K": [692, 494, 300, 130], "900 K": [706, 552, 356, 173]}, "seebeck_coefficient_with_scattering_by_density_of_states_microvolt_per_K": {"300 K": [467, 278, 130, 38], "600 K": [603, 407, 221, 70], "900 K": [-199, 450, 277, 104]}, "seebeck_coefficient_by_axis_microvolt_per_K": {"a": {"300 K": [578, 383, 204, 72], "600 K": [694, 496, 302, 135], "900 K": [707, 557, 361, 179]}, "c": {"300 K": [588, 392, 211, 66], "600 K": [689, 491, 296, 120], "900 K": [704, 543, 347, 161]}}, "conductivity_over_relaxation_time_1e18_per_ohm_m_s": {"300 K": [0.031, 0.31, 3.1, 30], "600 K": [0.03, 0.3, 3.0, 28], "900 K": [0.028, 0.27, 2.7, 25]}, "conductivity_over_relaxation_time_by_axis_1e18_per_ohm_m_s": {"a": {"300 K": [0.03, 0.29, 2.9, 29], "600 K": [0.028, 0.28, 2.8, 27], "900 K": [0.027, 0.26, 2.6, 25]}, "c": {"300 K": [0.033, 0.33, 3.4, 34], "600 K": [0.033, 0.33, 3.3, 30], "900 K": [0.03, 0.29, 2.9, 26]}}, "undoped_seebeck_coefficient_microvolt_per_K": {"600 K": -584, "900 K": -375}, "undoped_seebeck_coefficient_with_scattering_by_density_of_states_microvolt_per_K": {"600 K": -852, "900 K": -555}, "undoped_seebeck_coefficient_by_axis_microvolt_per_K": {"a": {"600 K": -610, "900 K": -391}, "c": {"600 K": -528, "900 K": -340}}, "undoped_conductivity_over_relaxation_time_1e18_per_ohm_m_s": {"600 K": 0.00023, "900 K": 0.013}, "undoped_conductivity_over_relaxation_time_by_axis_1e18_per_ohm_m_s": {"a": {"600 K": 0.00023, "900 K": 0.013}, "c": {"600 K": 0.00022, "900 K": 0.012}}, "undoped_carriers_of_each_sign_per_cm3": {"600 K": 1200000000000000.0, "900 K": 7.3e+16}, "fermi_level_below_the_valence_band_top_eV": {"300 K": [-0.09, -0.03, 0.04, 0.18], "600 K": [-0.26, -0.14, -0.02, 0.16], "900 K": [-0.46, -0.28, -0.1, 0.12]}, "conductivity_mass_in_electron_masses": {"300 K": [0.92, 0.92, 0.91, 0.93], "600 K": [0.94, 0.94, 0.94, 1.0], "900 K": [1.0, 1.0, 1.0, 1.1]}, "seebeck_mass_in_electron_masses": {"300 K": [2.0, 2.0, 2.2, 2.4], "600 K": [2.3, 2.3, 2.4, 2.5], "900 K": [2.4, 2.4, 2.5, 2.5]}, "highest_power_factor_over_relaxation_time_1e10_W_per_m_K2_s": {"300 K": 17, "600 K": 47, "900 K": 75}, "doping_at_that_power_factor_per_cm3": {"300 K": 4e+20, "600 K": 9e+20, "900 K": 1e+21}, "seebeck_coefficient_at_that_power_factor_microvolt_per_K": {"300 K": 118, "600 K": 137, "900 K": 173}, "gap_of_these_bands_eV": 1.03}, "structure": {"cell": {"a": 5.632, "c": 10.804}, "sites": [["Ag", "2a", 0, 0, 0], ["Cu", "2b", 0, 0, 0.5], ["Hg", "2c", 0, 0.5, 0.25], ["Ge", "2d", 0, 0.5, 0.75], ["S", "8g", 0.2051, 0.2579, 0.6237]], "relaxed_in": "r²SCAN", "starting_structure": "a calculated one from the Open Quantum Materials Database"}, "ground_state": {"method": "r²SCAN", "program": "dft", "energy_above_hull_meV_per_atom": 6, "magnetic_order": "none"}, "notes_on_the_results": {"notes": ["The bands are r²SCAN's, corrected by a fit to HSE06's own levels at 39 k-points. Near the edges the fit misses a point that is left out of it by about 4 meV, on average.", "The bands have a gap of 1.03 eV, against a gap of 0.25 eV in r²SCAN with spin–orbit coupling.", "Within 0.3 eV of their top, the valence bands have maxima at Γ (one valley), at Γ (one valley, 0.03 eV lower) and at Γ (one valley, 0.09 eV lower).", "The undoped crystal's own electrons and holes change the coefficient by 10 μV/K or more up to 10¹⁸ per cm³ at 900 K, and the second set's often at heavier doping and lower temperature too. Those values hang on the gap, and on giving electrons and holes the same relaxation time.", "The undoped values hang on the gap, and the coefficient above all on the assumption that electrons and holes have the same relaxation time. At 600 and 900 K they hold only for a perfect crystal, since a real one's defects can outnumber so few carriers. At 600 K the coefficient can be tens of μV/K off, since the sums count no state over 18 kT from the Fermi level. At 300 K the gap is too wide for the sums to give them.", "The highest power factor is sought among the dopings of 10¹⁷ to 10²¹ per cm³ that give the coefficient the carriers' own sign, and leave the Fermi level within 0.5 eV of the gap. At 900 K it is still rising at one of those limits."]}, "run_times": {"this_property": ["r²SCAN+SOC single point with band energies, 6 runs (8 atoms, 5×5×5 k-mesh): from 8 s (bands at 6 k-points) to 86 s (bands at 102 k-points) on 16 vCPUs (AMD EPYC), summing to 2.6 min.", "Gaussian-process model of a hybrid's correction to the bands, 3 runs: 1 to 2 s each on 4 vCPUs (AMD EPYC), summing to 5 s.", "HSE06+SOC single point with band energies, 2 runs (8 atoms, 3×3×3 k-mesh, light settings): 73 s (bands at 15 k-points) and 2.2 min (bands at 18 k-points) on 16 vCPUs (AMD EPYC).", "BoltzTraP2, band interpolation and Boltzmann transport (8 atoms, 10 bands, 275 irreducible k-points): 15 s on 4 vCPUs (AMD EPYC).", "BoltzTraP2, band interpolation and search for valleys (8 atoms, 10 bands, 275 irreducible k-points): 12 s on 4 vCPUs (AMD EPYC).", "Together these used 98 vCPU-minutes."]}}